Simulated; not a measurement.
{"formula": "CsK2TiF6", "space_group": "P2_1/c", "property": "Bader charges", "method": {"name": "r²SCAN+U (U = 1.4 eV on Ti), with Bader's analysis of the density", "program": "our DFT code", "known_error": "In our tests on over 100 crystals, our DFT code's and VASP's mean charges of an element differed by 0.01 e in the median, and by about 0.3 e at most, in perchlorates, where our DFT code's match a calculation with all the electrons."}, "notes": ["A Bader charge is not an oxidation state: in a salt it's usually smaller, and in an alloy it also counts how the atoms share the space.", "Our own script averages the atoms' charges, and gives any maximum of the density on a bond between two like atoms of a non-metal or metalloid to those atoms.", "The remaining notes are on the crystal's structure and ground state.", "In our tests on five chlorides and bromides, the gap in r²SCAN with a U was up to 1.5 eV too narrow. We have tested no fluoride, whose gap may be several eV too narrow.", "r²SCAN+U can choose the wrong magnetic order, or give one to a crystal that really has none.", "A U can give moments to a compound with one d electron that really has none, as it does the metal SrVO₃, and VO₂, whose ions really pair."], "caution": "The crystal's structure or ground state is in some doubt; see the notes after the results.", "structure": {"cell": {"a": 6.233, "b": 6.789, "c": 10.773, "beta": 124.6}, "sites": [["Cs", "2a", 0, 0, 0], ["K", "4e", 0.218, 0.0284, 0.728], ["Ti", "2d", 0.5, 0, 0.5], ["F", "4e", 0.215, 0.1432, 0.4869], ["F", "4e", 0.2393, 0.7167, 0.8769], ["F", "4e", 0.4365, 0.1235, 0.3147]], "relaxed_in": "r²SCAN+U (U = 1.4 eV on Ti)", "starting_structure": "a calculated one from the Alexandria database"}, "values": {"mean_charges_e": {"Cs": 0.93, "K": 0.9, "Ti": 2.2, "F": -0.82}, "mean_basin_volumes_Å3": {"Cs": 36.1, "K": 19.8, "Ti": 8.1, "F": 16.9}}, "ground_state": {"method": "r²SCAN+U", "program": "our DFT code", "energy_above_hull_meV_per_atom": 47, "magnetic_order": "ferromagnetic", "kind_of_order_is_decided_in_this_method": false}, "notes_on_the_results": {"notes": ["The remaining notes are on the crystal's structure and ground state.", "The magnetic order is undecided, since the lowest states are too close to rank with confidence."]}, "run_times": {"this_property": ["Our DFT code, r²SCAN+U single point with Bader charges (20 atoms, 120 k-points, spin-polarised): 50 s on 16 vCPUs (Intel Xeon)."]}}